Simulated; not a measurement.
{"formula": "K4PdP2S8", "space_group": "P-1", "property": "Seebeck coefficient against doping and temperature", "of": {"carriers": "electrons"}, "method": {"name": "Boltzmann equation at a constant relaxation time, on HSE06's bands with spin–orbit coupling, as our own script fitted them to its levels and r²SCAN's", "program": "The DFT code and BoltzTraP2 26.3.1", "known_error": "In our only tests with gaps over 1 eV in r²SCAN, on three oxides and TiCoSb, whose gaps reach 2.2 eV, it fell short of all 14 measured coefficients, typically by a third. Our checks add no k-points between the lines that a note describes, so a value can occasionally be off by several times what they show, above all where many bands cross near an edge, as in a supercell."}, "notes": ["Each mass is that of one parabolic band with as many electrons and the same conductivity or Seebeck coefficient.", "The values without an axis are for grains of all orientations side by side. In so low a symmetry the axes are the conductivity's principal ones, which are found anew at each doping and temperature.", "While one sign of carrier conducts, the coefficient depends on how the relaxation time changes with energy, and not on its length. The second set of values has scattering in proportion to the density of states, which in doped crystals missed measurements by more, nearly always falling short, and sometimes had the wrong sign.", "The highest power factor is sought among the dopings of 10¹⁷ to 10²¹ per cm³ that give the coefficient the carriers' own sign, and leave the Fermi level within 0.5 eV of the gap.", "Doping only moves the Fermi level in the static crystal's bands, which is crude at 10²¹ per cm³. Phonon drag and polarons are left out, and whether the crystal can be so doped or so heated isn't calculated.", "The remaining notes are on the crystal's structure and ground state.", "The gap in r²SCAN+rVV10 is typically 20 to 30% too narrow, by our tests."], "structure": {"cell": {"a": 6.335, "b": 6.812, "c": 8.939, "alpha": 88.46, "beta": 81.84, "gamma": 84.4}, "sites": [["K", "2i", 0.2486, 0.7848, 0.5289], ["K", "2i", 0.2962, 0.3341, 0.1409], ["Pd", "1a", 0, 0, 0], ["P", "2i", 0.1728, 0.2719, 0.7371], ["S", "2i", 0.1369, 0.8074, 0.1923], ["S", "2i", 0.2177, 0.533, 0.8214], ["S", "2i", 0.2446, 0.2629, 0.5098], ["S", "2i", 0.3289, 0.041, 0.8492]], "relaxed_in": "r²SCAN+rVV10", "starting_structure": "a calculated one from the Materials Project"}, "values": {"net_doping_per_cm3": [1e+18, 1e+19, 1e+20, 1e+21], "seebeck_coefficient_microvolt_per_K": {"300 K": [-642, -444, -248, -62], "600 K": [-695, -496, -297, -95], "900 K": [-714, -515, -316, -108]}, "seebeck_coefficient_with_scattering_by_density_of_states_microvolt_per_K": {"300 K": [-602, -405, -212, -38], "600 K": [-668, -470, -272, -74], "900 K": [-696, -498, -298, -93]}, "seebeck_coefficient_by_axis_microvolt_per_K": {"best conducting": {"300 K": [-640, -442, -246, -57], "600 K": [-689, -490, -291, -85], "900 K": [-707, -508, -309, -98]}, "second": {"300 K": [-646, -448, -252, -73], "600 K": [-708, -510, -312, -120], "900 K": [-732, -533, -334, -131]}, "third": {"300 K": [-646, -448, -253, -72], "600 K": [-706, -507, -308, -97], "900 K": [-717, -519, -319, -104]}}, "conductivity_over_relaxation_time_1e18_per_ohm_m_s": {"300 K": [0.01, 0.1, 1.0, 7.3], "600 K": [0.0071, 0.071, 0.69, 5.2], "900 K": [0.0051, 0.051, 0.5, 3.9]}, "conductivity_over_relaxation_time_by_axis_1e18_per_ohm_m_s": {"best conducting": {"300 K": [0.022, 0.22, 2.1, 15], "600 K": [0.015, 0.15, 1.4, 11], "900 K": [0.01, 0.1, 1.0, 7.5]}, "second": {"300 K": [0.0069, 0.069, 0.68, 5.1], "600 K": [0.0051, 0.051, 0.5, 4.1], "900 K": [0.0039, 0.039, 0.39, 3.3]}, "third": {"300 K": [0.002, 0.019, 0.19, 1.4], "600 K": [0.0015, 0.014, 0.14, 1.1], "900 K": [0.0011, 0.011, 0.11, 0.81]}}, "fermi_level_above_the_conduction_band_bottom_eV": {"300 K": [-0.13, -0.08, -0.01, 0.09], "600 K": [-0.33, -0.21, -0.08, 0.06], "900 K": [-0.53, -0.35, -0.17, 0.03]}, "conductivity_mass_in_electron_masses": {"300 K": [2.7, 2.7, 2.8, 3.9], "600 K": [4.0, 4.0, 4.1, 5.4], "900 K": [5.5, 5.5, 5.7, 7.3]}, "seebeck_mass_in_electron_masses": {"300 K": [3.2, 3.2, 3.1, 2.1], "600 K": [2.4, 2.4, 2.3, 1.7], "900 K": [1.8, 1.8, 1.8, 1.3]}, "highest_power_factor_over_relaxation_time_1e10_W_per_m_K2_s": {"300 K": 7.0, "600 K": 8.0, "900 K": 6.9}, "doping_at_that_power_factor_per_cm3": {"300 K": 2e+20, "600 K": 3e+20, "900 K": 4e+20}, "seebeck_coefficient_at_that_power_factor_microvolt_per_K": {"300 K": -177, "600 K": -194, "900 K": -201}, "gap_of_these_bands_eV": 2.82}, "ground_state": {"method": "r²SCAN+rVV10", "program": "dft", "energy_above_hull_meV_per_atom": 0, "magnetic_order": "none"}, "notes_on_the_results": {"notes": ["The bands are r²SCAN's, corrected by a fit to HSE06's own levels at 37 k-points. Near the edges the fit misses a point that is left out of it by about 4 meV, on average.", "The bands have a gap of 2.82 eV, against a gap of 1.91 eV in r²SCAN with spin–orbit coupling.", "Within 0.3 eV of their bottom, the conduction bands have minima at the zone-boundary point k = (0.5, 0, 0) (one valley). Here k is in the reciprocal axes of the conventional cell. Valleys with a barrier of under 15 meV between them count as one. Where two bands cross, the interpolation can make the crossing look like a valley.", "The sums count the calculated bands' states within 1.2 eV of the band edges, with BoltzTraP2's limit on the Fermi function's argument (fd._FD_XMAX) set to 60. For the second set, our script finds the mean squared velocity at each energy in bins of 0.005 meV, on up to eight randomly shifted k-meshes.", "BoltzTraP2 interpolated the bands from 628 k-points that symmetry leaves distinct, and misses further points near the edges by about 1 meV. The crystal's lattice planes lie up to 8.8 Å apart, so each k-point near a band edge was put on a line of 12 across the zone, at right angles to those planes. As a check, the sums were repeated with lines of half as many, and with a Fourier series that is smoother from one line to the next, each time with other random shifts. That changes the given tables of Seebeck coefficients and conductivities by 1% or less, with a coefficient's size taken as at least 86 μV/K and at most 500."]}, "run_times": {"this_property": ["r²SCAN single point (15 atoms, 24 k-points): 14 s on 4 vCPUs (AMD EPYC).", "r²SCAN single point (15 atoms, 108 k-points): 12 s on 16 vCPUs (AMD EPYC).", "r²SCAN single point with band energies (15 atoms, 24 k-points, bands at 106 k-points): 13 s on 16 vCPUs (AMD EPYC).", "r²SCAN single point with band energies (15 atoms, 24 k-points, bands at 16 k-points): 19 s on 4 vCPUs (AMD EPYC).", "r²SCAN+SOC single point with band energies, 5 runs (15 atoms, 24 k-points): from 9 s (bands at 7 k-points) to 42 s (bands at 76 k-points) on 16 vCPUs, summing to 2.4 min.", "Gaussian-process model of a hybrid's correction to the bands, 3 runs: 1 s each on 4 vCPUs (Intel Xeon), summing to 3 s.", "HSE06+SOC single point with band energies, 2 runs (15 atoms, 12 k-points, light settings): 88 s (bands at 12 k-points) and 96 s (bands at 18 k-points) on 16 vCPUs (AMD EPYC).", "r²SCAN+SOC single point with band energies, 4 runs (15 atoms, 24 k-points, bands at 107 k-points): 40 s to 1.9 min each on 16 vCPUs (Intel Xeon), summing to 4.7 min.", "BoltzTraP2, band interpolation and Boltzmann transport, 3 runs (15 atoms, 10 bands): from 9 s to 12 s (both of those: 628 irreducible k-points) on 4 vCPUs (AMD EPYC), summing to 32 s.", "BoltzTraP2, band interpolation and search for valleys (15 atoms, 10 bands, 206 irreducible k-points): 3 s on 4 vCPUs (AMD EPYC).", "Together these used 2.9 vCPU-hours."]}}